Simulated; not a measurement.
{"formula": "PbMnCr2O8", "space_group": "C2/m", "property": "band gap", "method": {"name": "HSE06, without phonons or spin–orbit coupling, but for the values that name the coupling", "program": "dft", "known_error": "In our tests on 44 magnetic insulators of 3d metals, HSE06 missed the measured gap, mostly an edge of absorption, by 0.7 eV on average, and was usually too wide."}, "notes": ["Whether the gap is direct is judged in the zone of the magnetic cell, which is twice as large as the crystal's primitive cell and folds its bands.", "That is with the moments along c, and is only an estimate, since a magnet's band edges may be other states in the two methods.", "The remaining notes are on the crystal's structure and ground state.", "r²SCAN+U can choose the wrong magnetic order, or give one to a crystal that really has none."], "values": {"band_gap_eV": 2.22, "gap_type": "direct", "least_direct_gap_eV": 2.22, "band_gap_with_spin_orbit_eV": 2.19, "sizes_of_the_largest_moments_within_atomic_spheres_μB": {"Mn": 4.08}}, "structure": {"cell": {"a": 8.597, "b": 5.638, "c": 7.299, "beta": 92.15}, "sites": [["Pb", "2a", 0, 0, 0], ["Mn", "2c", 0, 0, 0.5], ["Cr", "4i", 0.3677, 0, 0.7276], ["O", "4i", 0.2372, 0, 0.5617], ["O", "4i", 0.2875, 0, 0.9262], ["O", "8j", 0.0239, 0.2551, 0.287]], "relaxed_in": "r²SCAN+U (U = 1.7 eV on Mn and 1 eV on Cr)", "starting_structure": "a calculated one from the Alexandria database"}, "ground_state": {"method": "r²SCAN+U", "program": "dft", "energy_above_hull_meV_per_atom": 44, "band_gap_eV": 1.39, "band_gap_with_spin_orbit_eV": 1.36, "magnetic_order": "antiferromagnetic"}, "notes_on_the_results": {"notes": ["The gap with spin–orbit coupling is HSE06's, less the 0.03 eV that the coupling takes from the gap in r²SCAN+U on this structure."]}, "run_times": {"this_property": ["HSE06 single point with band energies (24 atoms, 24 k-points, bands at 4 k-points, spin-polarised): 72 s on 16 vCPUs (Intel Xeon)."]}}